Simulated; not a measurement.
{"step": "HfH(NH2)Cl* → HfHCl* + NH2*", "face": "HfN(100)", "about": "Part of a network of reactions for the thermal atomic layer deposition of HfN on itself. The slab was cut from the crystal at rev-vdW-DF2's lattice (a = 4.529 Å), and is 6.9 Å thick, with its lowest 50% of atoms held and Hf and N outermost. In rev-vdW-DF2 it had the lowest surface energy of 6 endings with the film's own formula, of 6 low-index faces that aren't polar, each in its smallest cell. In rev-vdW-DF2's tests of this slab with Cl, CO and an adatom, a finer k-mesh than the energies' moved an energy of adsorption by up to 0.02 eV (1.1%), a wider cell (where the site was the same) by 0.01 eV (0.6%), and more held layers by 0.07 eV (3.0%), where the percentages are of those energies' mean size. Its low work function can bring the program's warning of density in the vacuum, but 7.5 Å more vacuum moved the energies of NH₃, NH₂ and Br by at most 0.001 eV (0.1% of their binding). Vibrations are taken on a rigid slab, so by the reduced mass the stretch of a bond to one of its N, other than H's, can be a quarter or more too low.", "method": "Plane-wave PAW DFT in our DFT code. rev-vdW-DF2 made the structures and vibrations, from starts that learned potentials proposed, and r²SCAN+rVV10, optB88-vdW and RPBE are single points on those structures. optB88-vdW is close kin to rev-vdW-DF2, so their agreement shows little, and RPBE has no dispersion, so it binds large fragments too weakly. A star marks what is adsorbed. Each fragment is alone in its cell on a clean face, where a film that grows is crowded and rough. Energies are electronic, with no zero-point energy unless they say so. The slab is Hf40N40, with its lowest 40 atoms held, in a cell of 1.03 nm² by 25 Å, with a dipole correction. Its k-mesh is 2×2 shifted for structures and 3×3 for energies, which are extrapolated from a Gaussian smearing of 0.2 eV. Each energy had a search for lower electronic states. rev-vdW-DF2's also tested for a magnet, and the other methods have spin only where it found one. Wavenumbers are with the slab held still, so by the reduced mass the stretch of a bond to one of its atoms is too low, by up to about half where that atom is much the lighter. Reactants and products are each at their lowest found, and apart, from runs that aren't among those timed here. Atoms count as bonded within 1.22 times the sum of their covalent radii plus 0.1 Å, and hollows of different stacking aren't told apart.", "search": "The learned potential PET-MAD began 18 scans and 40 guesses with the bonds half made, and refined the lowest, which it also tried at 24 other places. Another learned potential climbed from 32 copies of the lowest tops. DFT tried 2 of the lowest paths, and a lower one may exist. Moves between sites and conformers are taken to be faster than the step. One calculator jumped between all these structures, which is the likely cause of any warning on its trajectory's energy.", "known_errors": ["Against 15 barriers of small molecules on Ru, Rh, Ir and NiAl, derived from measurements (three are those of functionals that match molecular beams, one of them RPBE), the mean absolute error was 0.41 eV (46% of the mean size) in rev-vdW-DF2, 0.50 (55%) in r²SCAN+rVV10, 0.35 (39%) in optB88-vdW and 0.16 (18%) in RPBE. On average rev-vdW-DF2 put the 7 from the gas 0.56 eV (77%) too low, the 5 splittings on the surface 0.29 eV (31%) too low and the 3 recombinations 0.28 eV (22%) too high. In rev-vdW-DF2, 29 differences between them of over 0.2 eV (0.87 on average) were 58% off, and 86% had the right sign. So rev-vdW-DF2 missed our pass mark (0.2 eV and 25%, with differences under 50% off and 85% right in sign). RPBE met it. Trends between faces are barely tested. No measured case had a halogen, a precursor or a large ligand, or was on Mo or a silicide.", "In all 26 whole reactions that were checked against tabulated enthalpies (of metal halides, carbonyls and RuO₄), all four methods put the way from the gaseous precursor to the film too far uphill, by a mean 1.6 to 1.9 eV a molecule (47% to 57% of the mean size). Their spread doesn't show this error, and how it's shared among the steps is unknown.", "A random 162 steps were searched again on PET-MAD alone, about three times as hard and from another seed. In rev-vdW-DF2 its top was over 0.1 eV lower (about 14% of a typical barrier) in 24, and that much higher in 11. Only 10 of the lower ones were converged saddles that lead to the products, and those were at most 0.5 eV lower.", "As a test of the program alone, VASP made r²SCAN+rVV10 single points on the same structures for 1099 steps of smaller fragments without spin. Its barriers differed from our DFT code's by a mean 0.004 eV (0.6% of their mean size), and by at most 0.03."], "outcome": "The top is a saddle that was converged on DFT's forces, with a negative curvature along its mode. DFT relaxations from its two sides gave the structures before and after it. Those could stop at 0.05 eV/Å, so either may be a shelf and no true minimum.", "top_above_the_reactants_eV": {"rev-vdW-DF2": 1.21, "r²SCAN+rVV10": 1.26, "optB88-vdW": 1.16, "RPBE": 1.17, "range": "0.10 eV, 8% of their mean size (0.10 eV without RPBE)"}, "reaction_energy_eV": {"rev-vdW-DF2": 0.81, "r²SCAN+rVV10": 0.79, "optB88-vdW": 0.75, "RPBE": 0.78, "range": "0.06 eV, 8% of their mean size (0.06 eV without RPBE)", "signs": "agree"}, "rates": {"about": "By transition-state theory, at kT/h over the highest in free energy of the top and the two sides, with no tunnelling, diffusion or count of equivalent paths. Where two fragments meet, a constant is per site, and is to be multiplied by both coverages. The adsorbate's atoms vibrate harmonically on a rigid slab, with imaginary modes and those under 50 cm⁻¹ raised to that, which understates the entropy of what is loosely bound.", "°C": [200, 300, 400], "forward": {"rev-vdW-DF2_zero_point_change_to_the_top_eV": -0.02, "rev-vdW-DF2_prefactor_over_the_top_at_300_°C_per_s": "7.2e+12", "log10_rate_constant_per_s": {"rev-vdW-DF2": [0.1, 2.4, 4.0], "r²SCAN+rVV10": [-0.4, 1.9, 3.6], "optB88-vdW": [0.6, 2.8, 4.3], "RPBE": [0.5, 2.7, 4.2], "range": [1.0, 0.9, 0.7], "range_without_RPBE": [1.0, 0.9, 0.7]}}, "backward": {"rev-vdW-DF2_zero_point_change_to_the_top_eV": -0.03, "rev-vdW-DF2_prefactor_over_the_top_at_300_°C_per_s": "8.4e+12", "log10_rate_constant_per_s": {"rev-vdW-DF2": [9.0, 9.7, 10.2], "r²SCAN+rVV10": [8.2, 9.1, 9.7], "optB88-vdW": [8.9, 9.6, 10.1], "RPBE": [9.1, 9.8, 10.3], "range": [0.9, 0.7, 0.6], "range_without_RPBE": [0.8, 0.6, 0.5]}}}, "in_rev-vdW-DF2": {"apart": {"HfH(NH2)Cl*": "Hf to 4 Hf and 1 N; Cl to 1 Hf; H to 1 Hf; N to 1 Hf", "HfHCl*": "Hf to 4 Hf and 1 N; Cl to 1 Hf; H to 1 Hf", "NH2*": "N to 2 Hf"}, "along_the_path": {"before": {"eV_against_the_top_on_the_structures_mesh": -0.97, "parting_Hf1–N4_Å": 2.19, "bonded": "Hf to 4 Hf and 1 N; Cl to 1 Hf; H to 1 Hf; N to 1 Hf"}, "top": {"eV_against_the_top_on_the_structures_mesh": 0.0, "parting_Hf1–N4_Å": 3.15, "bonded": "Hf to 4 Hf and 1 N; Cl to 1 Hf; H to 1 Hf; N to 1 Hf"}, "after": {"eV_against_the_top_on_the_structures_mesh": -0.37, "parting_Hf1–N4_Å": 3.86, "bonded": "Hf to 4 Hf and 1 N; Cl to 1 Hf; H to 1 Hf; N to 2 Hf"}}, "at_the_top": {"bonds_to_the_slab_Å": {"Hf1–N(s)": [2.08], "Hf1–Hf(s)": [3.0, 3.08, 3.12, 3.15], "Cl2–Hf(s)": [2.69], "H3–Hf(s)": [2.04], "N4–Hf(s)": [2.2]}, "own_bonds_Å": {"Hf1–Cl2": 2.47, "Hf1–H3": 1.99, "N4–H5": 1.02, "N4–H6": 1.02}, "bader_charge_e": -0.88, "bader_charges_e": {"Hf1": 1.13, "Cl2": -0.74, "H3": -0.63, "N4": -1.28, "H5": 0.33, "H6": 0.32}, "work_function_eV": {"clean": 2.87, "with_it": 3.2}, "d_band_centre_of_the_bonded_atoms_when_clean_eV": 1.44, "largest_move_of_a_slab_atom_Å": 0.21, "wavenumbers_cm-1": "201i 62 75 83 146 159 180 275 418 499 528 562 618 1069 1314 1485 3356 3448", "structure_Å": "Hf1 0.00 0.00 2.04; Cl2 2.12 -1.11 2.67; H3 -1.85 0.72 1.97; N4 -2.10 -2.34 2.01; H5 -2.59 -1.58 2.48; H6 -1.87 -3.05 2.72; Hf(s) -2.12 0.96 -0.04; Hf(s) -1.11 -2.18 0.05; Hf(s) 1.99 -1.12 -0.02; Hf(s) 0.99 1.97 0.00; N(s) -0.09 -0.11 -0.03"}}, "run_times": ["a search for a fragment's poses with the learned potential PET-MAD (86 atoms): 444 s on 16 vCPUs (AMD EPYC).", "a search for a step's saddles with the learned potential PET-MAD (86 atoms): 672 s on 16 vCPUs (AMD EPYC).", "rev-vdW-DF2 search for a saddle and its ends in our DFT code, with the learned potential PET-MAD choosing the steps (86 atoms): 603 s on 16 vCPUs (AMD EPYC).", "rev-vdW-DF2 relaxation of a slab in our DFT code (80 atoms): 41 s on 16 vCPUs (AMD EPYC).", "rev-vdW-DF2 single point on a slab in our DFT code, with a search for lower electronic states, 3 runs (80 to 86 atoms): 50 to 675 s each on 16 vCPUs (AMD EPYC, Intel Xeon).", "r²SCAN+rVV10 single point on a slab in our DFT code, with a search for lower electronic states, 2 runs (80 to 86 atoms): 185 to 393 s each on 16 vCPUs (AMD EPYC, Intel Xeon).", "optB88-vdW single point on a slab in our DFT code, with a search for lower electronic states, 2 runs (80 to 86 atoms): 68 to 388 s each on 16 vCPUs (AMD EPYC, Intel Xeon).", "RPBE single point on a slab in our DFT code, with a search for lower electronic states, 2 runs (80 to 86 atoms): 60 to 68 s each on 16 vCPUs (AMD EPYC, Intel Xeon).", "searches for saddles and their ends with a learned potential, and not DFT (86 atoms): 35 s on one shared H100.", "rev-vdW-DF2 force constants of an adsorbate by finite differences in our DFT code (86 atoms): 1,367 s on 16 vCPUs (AMD EPYC)."]}